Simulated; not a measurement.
{"material": "amorphous As₂₁In₁₇Se₅₃Te₉", "nominal_atomic_percent": {"As": 21.0, "In": 17.0, "Se": 53.0, "Te": 9.0}, "how_its_cells_were_made": "A learned potential (a NEP) cooled 6 melts of about 100 atoms (starting temperature 1200 K) at 0.7 K/ps, under 0.3 GPa, and another, PET-MAD, annealed them. VASP, in r²SCAN+rVV10 without spin, then relaxed each glass's atoms and volume at 0 K. The melts were cooled under a load, which was chosen to bring six trial glasses near their measured densities. So fast a quench leaves more disorder than a real glass has, and the composition may really crystallise or unmix.", "cell": "Number 4 of 5. One cell's values scatter about the glass's.", "atoms_in_the_cell": {"As": 21, "In": 17, "Se": 53, "Te": 9}, "structure": {"method": "A learned potential's quench, last relaxed in r²SCAN+rVV10 by our DFT code.", "cubic_cell_side_angstrom": 14.274, "positions_angstrom": {"As": [[6.32, 10.69, 6.97], [9.64, 5.66, 9.11], [2.83, 6.4, 1.26], [2.1, 2.94, 8.51], [13.46, 5.65, 1.11], [8.46, 11.06, 1.37], [9.11, 2.17, 13.51], [14.0, 10.98, 4.64], [13.55, 8.88, 13.24], [7.91, 9.66, 12.22], [6.27, 6.55, 8.09], [7.62, 10.17, 9.76], [0.13, 8.06, 10.98], [13.95, 14.06, 1.03], [3.74, 1.85, 10.03], [3.92, 2.57, 4.51], [2.88, 13.19, 12.94], [12.27, 0.91, 7.85], [2.99, 5.93, 9.96], [6.37, 8.59, 4.13], [9.85, 12.78, 6.53]], "In": [[13.22, 4.79, 9.24], [4.09, 0.33, 1.73], [12.08, 0.89, 12.25], [5.65, 1.28, 12.91], [7.13, 4.36, 5.37], [5.19, 8.81, 0.37], [13.72, 12.45, 10.9], [12.7, 7.52, 4.16], [7.08, 2.78, 2.28], [9.86, 5.11, 3.13], [0.76, 1.06, 5.21], [5.63, 13.37, 8.98], [11.28, 11.75, 13.42], [9.77, 1.86, 4.93], [10.55, 8.27, 0.8], [2.69, 9.32, 3.17], [7.17, 4.21, 11.33]], "Se": [[5.11, 7.16, 10.07], [12.33, 12.9, 7.02], [7.72, 4.06, 14.05], [8.47, 11.85, 13.3], [4.61, 3.55, 11.65], [4.31, 3.17, 2.23], [7.93, 1.63, 11.4], [2.06, 11.06, 4.99], [1.71, 3.46, 4.69], [2.08, 6.92, 11.97], [9.74, 13.51, 4.32], [4.98, 6.22, 0.21], [9.94, 2.62, 2.35], [11.02, 3.22, 12.54], [6.65, 0.42, 0.98], [0.81, 3.5, 10.44], [5.07, 13.24, 11.79], [13.21, 5.08, 3.41], [7.95, 12.53, 9.77], [10.86, 10.77, 1.74], [8.11, 10.16, 5.05], [9.81, 9.74, 8.78], [0.19, 3.58, 0.29], [8.91, 6.17, 11.33], [10.92, 3.6, 9.21], [3.38, 12.19, 0.79], [3.24, 6.83, 3.63], [5.56, 9.87, 12.32], [2.94, 1.19, 13.77], [0.27, 0.47, 11.71], [12.56, 2.19, 5.84], [10.21, 7.7, 3.54], [7.95, 8.71, 1.1], [5.92, 12.81, 6.14], [9.75, 4.52, 5.77], [7.01, 1.8, 4.83], [11.58, 14.16, 0.42], [11.15, 13.0, 10.99], [5.44, 1.61, 8.41], [13.97, 9.41, 2.82], [4.0, 11.5, 8.15], [7.59, 4.45, 8.58], [0.02, 1.98, 2.02], [3.35, 0.19, 4.26], [7.2, 5.43, 2.97], [14.12, 11.21, 13.28], [12.59, 6.53, 11.02], [11.1, 5.73, 0.45], [12.72, 7.62, 6.74], [2.44, 8.76, 0.57], [11.22, 9.17, 12.56], [5.28, 10.24, 2.68], [4.89, 8.96, 6.0]], "Te": [[0.27, 11.06, 8.71], [13.33, 13.46, 3.6], [9.54, 0.84, 7.79], [1.33, 0.45, 7.94], [4.68, 5.07, 6.67], [9.54, 8.5, 6.54], [1.87, 7.59, 8.21], [0.19, 5.68, 6.84], [2.63, 10.23, 9.97]]}}, "density": {"method": "The volume that VASP's r²SCAN+rVV10 gave after the learned potential's quench.", "known_error": "It was about 4% under the measured density in 32 chalcogenide glasses and films.", "g_per_cm3": 5.06}, "thermal_conductivity": {"method": "Calculated by the harmonic theory of Allen and Feldman, in r²SCAN+rVV10 without spin, by our plane-wave PAW DFT code. That relaxed the cell's atoms again at its volume, to 0.003 eV/Å, and found its force constants by perturbation theory, at 300 eV and Γ. They were interpolated to 4×4×4 wavevectors. The long-ranged forces of the Born charges are left out in this cell, where the filled and empty levels at that k-point, which may be a defect's, lie within 0.5 eV, and the levels there are smeared by 0.05 eV. A mode's diffusivity sums its couplings to the others by the heat flux, and we gave that sum's delta function a Gaussian's standard deviation of 0.37 meV, which is four spacings of the lower half of the modes. The modes have Bose–Einstein statistics, and the structure is frozen at every temperature. Anharmonicity, the long free paths of sound waves, any electrons' heat and a film's interfaces are left out.", "known_error": "It usually reads low, and it failed its check on changes. For about 35 chalcogenide glasses and films at room temperature, it gave a median of about 0.75 of the measured value, and 0.6 to 1.15 for eight in ten. Most bulk selenides read about 0.7, as did Ge₂Sb₂Te₅, the best-measured film, while one laboratory's films and two Te-rich glasses mostly read high. It followed the changes among bulk Ge–Ga–Se glasses, but among like tellurides it did worse than assuming none. Other temperatures are unchecked, and many such glasses soften or crystallise below 600 K.", "at_300_k_w_per_m_k": 0.159, "along_x_y_and_z_at_300_k_w_per_m_k": [0.173, 0.141, 0.163], "by_temperature_w_per_m_k": {"100 K": 0.145, "150 K": 0.153, "200 K": 0.156, "250 K": 0.158, "300 K": 0.159, "400 K": 0.16, "500 K": 0.16, "600 K": 0.16}}, "notes_on_the_results": {"remarks": ["One melt gave no relaxation. The relaxation stalled."]}, "run_times": ["r²SCAN+rVV10 relaxation, perturbation theory and Allen–Feldman sums in our DFT code (100 atoms): 989 s on 16 vCPUs (AMD EPYC)."]}